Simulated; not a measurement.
{"formula": "Sc7Pt2S2", "space_group": "Imm2", "property": "magnetic ground state among collinear orders", "method": {"name": "r²SCAN", "program": "dft", "known_error": "On metals with no moment on V to Ni or in an f shell in our tests, it told rightly whether a magnet has a net moment or is an antiferromagnet in 4 of 7, gave moments to 7 of 18 that have no magnetic order, and made weak magnets' moments several times too large. Its competing phases and elements may have used any of our builds. Put on one zero, their energies agreed within 0.13 meV per atom in nine of ten, but about one magnetic run in fifty ended in another state."}, "notes": ["The moments are spins alone, and a site's is that within a sphere whose radius is about 0.4 of its atom's shortest bond.", "A label such as Sc1 counts that element's sites, in the structure's order.", "The values with spin–orbit coupling rest on a further run, with no atom moved and the spins started along c. All the others leave it out.", "The polarisation is averaged over about 0.1 eV."], "caution": "Some of these results are doubtful; see the notes after them.", "values": {"magnetic_order": "ferromagnetic", "kind_of_order_is_decided_in_this_method": false, "net_moment_μB_per_formula_unit": 0.5, "magnetisation_T": 0.027, "site_moments_μB": {"Sc1": 0.1, "Sc2": 0.05, "Sc3": 0.04}, "spin_polarisation_at_fermi_level_percent": 2, "with_spin_orbit": {"net_spin_moment_μB_per_formula_unit": 0.52}, "without_it_on_the_same_k_points": {"net_spin_moment_μB_per_formula_unit": 0.0}, "list_of_orders": [{"order": "parallel spins", "energy_meV_per_magnetic_atom": 0}, {"order": "no moments", "energy_meV_per_magnetic_atom": 10.1}]}, "structure": {"cell": {"a": 3.635, "b": 13.852, "c": 8.605}, "sites": [["Sc", "2a", 0, 0, 0], ["Sc", "4d", 0, 0.1169, 0.4002], ["Sc", "4d", 0, 0.3214, 0.6178], ["Sc", "4d", 0, 0.3688, 0.2447], ["Pt", "4d", 0, 0.2378, 0.9166], ["S", "2a", 0, 0, 0.6466], ["S", "2b", 0, 0.5, 0.7462]], "relaxed_in": "r²SCAN", "starting_structure": "a calculated one, made by putting other elements into a structure from the Materials Project or the Crystallography Open Database and relaxing it with the learned potential PET-OMat"}, "ground_state": {"method": "r²SCAN", "program": "dft", "energy_above_hull_meV_per_atom": 33}, "notes_on_the_results": {"notes": ["By their coarse meshes of k-points, the list's energies can be several meV off.", "The magnetic order is undecided, since the lowest states are too close to rank with confidence. One of them has no moments, and the values are for another. DFT often gives a metal weak moments that the real one lacks, so this one's may not be real.", "This is the lowest state found from seven collinear starts. The list's distances and energies, per magnetic atom, are from rougher runs with fewer k-points, on the structure relaxed from parallel spins. With the full k-points, and relaxed only where that promised a gain, the best other state lies 2.2 meV per magnetic atom higher. Most of the moment lies outside the spheres of the atoms that count as magnetic, so these energies aren't couplings between those atoms' spins. The atoms that count as magnetic here are 1/7 of the Sc.", "Its states at the Fermi level have no value with spin–orbit coupling, since the ground state and the further runs with it and without it don't all have the same net moment, which may or may not be the coupling's doing."]}}